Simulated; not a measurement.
{"formula": "Sc6C2OS3", "space_group": "C2/m", "property": "plasma frequency and Fermi velocity", "method": {"name": "r²SCAN", "program": "Our DFT code and BoltzTraP2 26.3.1", "known_error": "In our tests on 28 metals, its plasma frequencies missed the measured ones by 13% in the median and were mostly too high, most of all in the magnets Fe and FeSn, at 1.7 and 2.6 times the measured."}, "notes": ["BoltzTraP2 interpolated the bands from 366 irreducible k-points. The sums over the Fermi surface are at 300 K, without spin–orbit coupling. The plasma frequency is Drude's, unscreened. All electrons are taken to have one mean free path λ, which isn't calculated. Correlations that make electrons heavier are left out."], "structure": {"cell": {"a": 5.937, "b": 10.27, "c": 6.163, "beta": 108.7}, "sites": [["Sc", "4i", 0.2712, 0, 0.7908], ["Sc", "8j", 0.2399, 0.1701, 0.2094], ["C", "4g", 0, 0.3331, 0], ["O", "2a", 0, 0, 0], ["S", "2d", 0, 0.5, 0.5], ["S", "4h", 0, 0.1653, 0.5]], "relaxed_in": "r²SCAN", "starting_structure": "a calculated one from the Alexandria database"}, "values": {"plasma_frequency_eV": 3.88, "rms_fermi_velocity_1e5_m_per_s": 5.27, "resistivity_times_mean_free_path_1e-16_ohm_m2": 18.0, "lowest_plasma_frequency_eV": 3.27, "highest_plasma_frequency_eV": 4.23, "resistivity_times_mean_free_path_along_best_axis_1e-16_ohm_m2": 15.5, "resistivity_times_mean_free_path_along_worst_axis_1e-16_ohm_m2": 23.6}, "ground_state": {"method": "r²SCAN", "program": "our DFT code", "energy_above_hull_meV_per_atom": 27, "magnetic_order": "none"}, "repeats": [{"of": "a sum over the Fermi surface", "report": ["Fermi surface at 300 K, on the structure that our DFT code relaxed, by BoltzTraP2 on VASP's bands in r²SCAN without spin–orbit coupling.", "The plasma frequency is 4.24 eV along b, 4.10 at 5° from a and 3.41 at 5° from the normal to the ab plane, with a root mean square of 3.93. The root-mean-square velocity is 5.33 × 10⁵ m/s. On its own k-mesh and at 300 K, this sum has 0.31 states per eV and atom at the Fermi level.", "With one mean free path for all electrons, the resistivity times that path is 15.5 × 10⁻¹⁶ Ω m² along b, 16.7 at 5° from a and 22.3 at 5° from the normal to the ab plane, with a harmonic mean of 17.7.", "Each run chooses its own uniform k-mesh, which here has 3,159 points, so part of any difference from another run may be the mesh's."], "run_times": {"this_calculation": ["BoltzTraP2, band interpolation and Boltzmann transport, 3 runs (12 atoms, 3 bands): from 4 s (129 irreducible k-points) to 6 s (880 irreducible k-points) on 4 vCPUs (AMD EPYC), summing to 14 s."]}}], "notes_on_the_results": {"notes": ["The plasma frequency is 4.23 eV along b, 4.07 at 9° from a and 3.27 at 9° from the normal to the ab plane, with a root mean square of 3.88. On their own k-mesh, these sums have 0.31 states per eV and atom at the Fermi level.", "The resistivity times λ is 15.5 × 10⁻¹⁶ Ω m² along b, 16.8 at 9° from a and 23.6 at 9° from the normal to the ab plane, with a harmonic mean of 18.0."]}, "run_times": {"this_property": ["Our DFT code, r²SCAN single point with band energies, 3 runs (12 atoms, 256 k-points): from 9 s (bands at 366 k-points) to 18 s (bands at 320 k-points) on 16 vCPUs (AMD EPYC), summing to 38 s.", "BoltzTraP2, band interpolation and Boltzmann transport, 2 runs (12 atoms, 3 bands): 4 s (129 irreducible k-points) and 4 s (366 irreducible k-points) on 4 vCPUs (AMD EPYC).", "Together these used 11 vCPU-minutes."]}}